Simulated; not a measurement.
{"formula": "Rb3PbHg2F9", "space_group": "P-3m1", "property": "refractive index and optical absorption", "method": {"name": "r²SCAN by independent particles, moved to HSE06's gap, without excitons, local fields, phonons or spin–orbit coupling", "program": "dft", "known_error": "In our tests on 54 crystals with direct gaps over 1.2 eV, it missed the refractive index measured below the gap by 3% on average, while Abbe numbers were about a quarter too high, and absorption near the edge was often only half the measured."}, "notes": ["If p, d or f levels of Pb and Hg form a band edge, spin–orbit coupling mixes them, which can brighten a weak or forbidden transition, though not one that parity forbids.", "The onsets share the error of HSE06's gap. In our tests on 150 semiconductors to which it gave 1 to 4 eV, HSE06 missed the measured gap by 0.3 eV on average, and was up to about 1 eV too narrow in ionic ones.", "In our tests on five halides of Tl or Pb, HSE06's gap with the coupling was 0.4 to 1.0 eV narrower than the measured one."], "caution": "Some of these results are doubtful; see the notes after them.", "values": {"refractive_index_at_long_wavelengths": 1.65, "electronic_permittivity": 2.73, "refractive_index_at_589_nm": 1.7, "refractive_index_at_589_nm_by_polarisation": {"across c": 1.69, "along c": 1.72}, "birefringence_at_long_wavelengths": 0.022, "birefringence_at_589_nm": 0.03, "abbe_number": 18, "onset_of_direct_absorption_at_1_per_μm_eV": 3.95, "onset_above_band_gap_eV": 1.37, "onset_of_direct_absorption_at_10_per_μm_eV": 4.0, "direct_absorption_at_589_nm_per_μm": 0, "efficiency_of_an_ideal_solar_cell_0.5_μm_thick_by_direct_absorption_percent": 0.0}, "structure": {"cell": {"a": 6.464, "c": 8.217}, "sites": [["Rb", "1a", 0, 0, 0], ["Rb", "2d", "1/3", "2/3", 0.2842], ["Pb", "1b", 0, 0, 0.5], ["Hg", "2d", "1/3", "2/3", 0.8349], ["F", "3e", 0.5, 0, 0], ["F", "6i", 0.1636, 0.8364, 0.6858]], "relaxed_in": "r²SCAN", "starting_structure": "a calculated one from the Alexandria database"}, "ground_state": {"method": "r²SCAN", "program": "dft", "energy_above_hull_meV_per_atom": 22, "magnetic_order": "none"}, "notes_on_the_results": {"notes": ["Every transition is moved up by 1.14 eV, which makes the least direct gap 3.84 eV, as in HSE06. The band gap in HSE06 is 2.58 eV, and without phonons nothing is absorbed between the two.", "The transition across r²SCAN's least direct gap, at A, is weak: its Kane energy 2|p|²/m is 0.14 eV, as a mean over polarisations (0.21 across c and 0.00 along c). That is summed over the 2 transitions within about 0.03 eV of the lowest. The first transition at that point whose mean Kane energy is 1 eV or more lies 0.36 eV higher.", "The polarisations' onsets lie close together: their spread, from where one reaches 1 per μm to where all do, is 0.07 eV.", "Up to 11 eV, the mean ε₂, smoothed by 0.1 eV, has peaks of 3.5 at 4.3 eV, 1.9 at 6.8 eV, 1.6 at 7.7 eV and 1.2 at 9.5 eV.", "Sunlight (AM1.5G) offers 5.2 mA/cm² above the band gap of 2.58 eV, of which a film 500 nm thick on a mirror, with no reflection at its front, absorbs 0.0 by direct transitions. With only the radiative loss of a perfect absorber with that gap, a film's efficiency would be 0.0%. With so indirect a gap a real film also absorbs with a phonon's help, as silicon does, and could be far more efficient.", "Spin–orbit coupling, which is left out, narrows the least direct gap by 0.07 eV, and may move the onsets by as much.", "The remaining notes are on the crystal's structure and ground state.", "Spin–orbit coupling narrows the gap in r²SCAN little, if at all. In our tests on such compounds of Pb, Bi or Po, that gap was typically 20 to 30% narrower than HSE06's, which may itself be too wide."]}, "run_times": {"this_property": ["HSE06 single point with band energies (15 atoms, 36 k-points, bands at 4 k-points): 27 s on 16 vCPUs (Intel Xeon).", "r²SCAN single point with independent-particle optics (15 atoms, 72 k-points, 130 bands, k·p interpolation between the k-points): 55 s on 4 vCPUs (Intel Xeon).", "r²SCAN single point with independent-particle optics (15 atoms, 72 k-points, 1 k-point for the optics, 28 empty bands): 23 s on 4 vCPUs (Intel Xeon).", "Together these used 12 vCPU-minutes."]}}